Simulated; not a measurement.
{"formula": "Y3TaO7", "space_group": "Cmcm", "property": "infrared spectrum", "method": {"name": "r²SCAN, from the harmonic vibrations at Γ and the Born charges", "program": "dft", "known_error": "In our tests of r²SCAN on 200 measured infrared and Raman lines of 41 crystals, half of the frequencies were within 1.6% and nine in ten within 7%, soft ones worst, but no intensity was compared with a measurement."}, "notes": ["By symmetry, the optical modes are 8Ag + 8B1g + 4B2g + 7B3g, seen in Raman spectra alone; 10B1u + 11B2u + 9B3u, seen in infrared spectra alone; and 6Au, seen in neither.", "The lines are at their harmonic, transverse frequencies, and a negative one is imaginary. Stability away from Γ wasn't calculated. Only some are described one by one, mostly the strongest. Intensities are areas, averaged over directions and for a mole of the formula as it's written. A relative one has the largest as 100, and is null where symmetry forbids the line. Brackets give the direction of the field that is absorbed. Only the main shares of the kinetic energy are given. A line with no motion named may still stretch bonds.", "The values leave out spin–orbit coupling.", "The remaining notes are on the crystal's structure and ground state.", "In a wide-gap oxide of Ti, V, Nb, Ta, Mo or W, the gap in r²SCAN is typically 0 to 15% below the measured edge of absorption, by our tests.", "With spin–orbit coupling a gap in r²SCAN is usually too narrow, so it needn't be nearer the real one than the gap without."], "values": {"infrared_active_lines": 30, "strongest_line_cm-1": null, "as_calculated_for_the_unstable_structure": {"strongest_line_cm-1": 263, "its_intensity_km_per_mol": 2507, "total_intensity_km_per_mol": 12336, "highest_polar_longitudinal_frequency_cm-1": 745, "lines": [{"frequency_cm-1": -69, "symmetry": "Au", "relative_intensity": null, "raman_active": false, "kinetic_energy": "Y 85%"}, {"frequency_cm-1": -39, "symmetry": "B3u (∥ a)", "relative_intensity": 29, "raman_active": false, "kinetic_energy": "Y 78%, O 22%"}, {"frequency_cm-1": 198, "symmetry": "B2u (∥ b)", "relative_intensity": 25, "raman_active": false, "kinetic_energy": "Ta 40%, Y 33%, O 28%"}, {"frequency_cm-1": 263, "symmetry": "B1u (∥ c)", "relative_intensity": 100, "raman_active": false, "kinetic_energy": "O 74%, Y 25%"}, {"frequency_cm-1": 312, "symmetry": "B2u (∥ b)", "relative_intensity": 70, "raman_active": false, "kinetic_energy": "O 51%, Y 46%"}, {"frequency_cm-1": 348, "symmetry": "B3u (∥ a)", "relative_intensity": 67, "raman_active": false, "kinetic_energy": "O 73%"}, {"frequency_cm-1": 493, "symmetry": "B3u (∥ a)", "relative_intensity": 19, "raman_active": false, "kinetic_energy": "O 99%"}, {"frequency_cm-1": 501, "symmetry": "B1u (∥ c)", "relative_intensity": 22, "raman_active": false, "kinetic_energy": "O 95%", "motion": "stretches Ta–O"}, {"frequency_cm-1": 591, "symmetry": "B2u (∥ b)", "relative_intensity": 23, "raman_active": false, "kinetic_energy": "O 95%"}, {"frequency_cm-1": 886, "symmetry": "B3g", "relative_intensity": null, "raman_active": true, "kinetic_energy": "O 99%", "motion": "stretches Ta–O"}], "all_absorbing_lines_cm-1": [-39, 87, 94, 101, 113, 140, 165, 183, 185, 188, 198, 231, 233, 263, 265, 287, 304, 312, 321, 348, 352, 379, 409, 474, 478, 493, 501, 591, 620, 669], "their_relative_intensities": [29, 0, 0, 3, 13, 3, 0, 12, 12, 10, 25, 0, 5, 100, 1, 3, 0, 70, 10, 67, 5, 13, 12, 4, 2, 19, 22, 23, 12, 17]}}, "structure": {"cell": {"a": 7.405, "b": 10.488, "c": 7.466}, "sites": [["Y", "4a", 0, 0, 0], ["Y", "8g", 0.2329, 0.267, 0.25], ["Ta", "4b", 0, 0.5, 0], ["O", "4c", 0, 0.1379, 0.25], ["O", "4c", 0, 0.4342, 0.25], ["O", "4c", 0, 0.8709, 0.25], ["O", "16h", 0.1968, 0.3754, 0.532]], "relaxed_in": "r²SCAN", "starting_structure": "a calculated one from the Materials Project"}, "ground_state": {"method": "r²SCAN", "program": "dft", "energy_above_hull_meV_per_atom": 0, "magnetic_order": "none"}, "notes_on_the_results": {"notes": ["No line or strength counts as a value, since the structure is unstable.", "The Born charges, as means over directions and each element's atoms, are 3.93 for Y, 6.78 for Ta and −2.65 for O.", "An imaginary frequency means that in r²SCAN the crystal would distort along that vibration. Moving the atoms along the vibration at 69i cm⁻¹ would lower the space group to C222_1."]}, "run_times": {"this_property": ["r²SCAN DFPT Γ-point phonons, permittivity and Born charges with their ground state (22 atoms, 36 k-points, 144-point k-mesh for the field's response in a reduced basis): 4.9 min on 16 vCPUs (AMD EPYC)."]}}